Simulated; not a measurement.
{"formula": "CsSeF6", "space_group": "R-3m", "property": "effective masses", "method": {"name": "r²SCAN without spin–orbit coupling or phonons, as the bare bands' conductivity masses, averaged over each edge's carriers at 300 K", "program": "The DFT code and BoltzTraP2 26.3.1"}, "notes": ["A carrier's mass is the harmonic mean over directions.", "The distance to the next band is the least at one k-point, among the states within 0.1 eV of the edge.", "The moments are held in their order, which a real crystal may have lost at 300 K. Another order, even of nearly the same energy, can halve or double a heavy mass.", "Values are capped at 50 mₑ. A heavier mass is only rough, and the interpolation's noise can make it far too light.", "The magnetic cell is 4 times as large as the crystal's primitive cell. That folds the bands, so the next band can be the same one, brought from another wavevector.", "The remaining notes are on the crystal's structure and ground state.", "r²SCAN can choose the wrong magnetic order, or give one to a crystal that really has none."], "caution": "Some of these results are doubtful; see the notes after them.", "values": {"electron_mass_mₑ": 6.3, "electron_masses_by_direction_mₑ": {"in the ab plane": 4.3, "along c": "over 50"}, "electron_density_of_states_mass_mₑ": 4.7, "effective_density_of_conduction_states_at_300_K_per_cm3": 2.5e+20, "distance_to_the_next_conduction_band_of_its_spin_eV": 0.05, "hole_mass_mₑ": "over 50", "hole_masses_by_direction_mₑ": {"in the ab plane": 35, "along c": "over 50"}, "hole_density_of_states_mass_mₑ": 22, "effective_density_of_valence_states_at_300_K_per_cm3": 2.6e+21, "distance_to_the_next_valence_band_of_its_spin_eV": 0.0}, "structure": {"cell": {"a": 7.962, "c": 7.971}, "sites": [["Cs", "3a", 0, 0, 0], ["Se", "3b", 0, 0, 0.5], ["F", "18h", 0.1075, 0.8925, 0.6342]], "relaxed_in": "r²SCAN", "starting_structure": "a calculated one from the Alexandria database"}, "ground_state": {"method": "r²SCAN", "program": "dft", "energy_above_hull_meV_per_atom": 31, "magnetic_order": "antiferromagnetic", "kind_of_order_is_decided_in_this_method": false}, "notes_on_the_results": {"notes": ["Electrons: 4.31 mₑ in the ab plane and 85 along c, with a harmonic mean of 6.30. Their density-of-states mass, with all bands and valleys, is 4.66 mₑ. At the edge's own wavevector, the next band of its spin lies 0.18 eV higher. Among the states within 0.1 eV of the edge, that vertical distance falls to about 0.05 eV.", "Holes: 34.9 mₑ in the ab plane and 420 along c, with a harmonic mean of 50. Their density-of-states mass, with all bands and valleys, is 22.2 mₑ. At the edge's own wavevector, the next band of its spin lies 0.20 eV lower. Among the states within 0.1 eV of the edge, that vertical distance falls to zero.", "The gap of these bands, 0.78 eV, is well under HSE06's, 1.79, so their edges may be other states than the real ones, or have other shapes.", "The remaining notes are on the crystal's structure and ground state.", "The magnetic order is undecided, since the lowest states are too close to rank with confidence.", "The gap depends on the order: in r²SCAN and on the same k-points, another state, with a net moment of 1.0 μB per formula unit, has a gap that is 0.25 eV narrower.", "Where a spin is spread over several atoms, as here, the gap in r²SCAN was typically about half of HSE06's in our tests."], "on_the_method": {"known_error": "We have no test on magnets or on bands as narrow as its electrons' and holes', whose masses depend strongly on the functional, and whose real carriers often hop as small polarons."}}, "run_times": {"this_property": ["r²SCAN single point with band energies, 4 runs (32 atoms, 108 k-points, spin-polarised): from 21 s (bands at 16 k-points) to 2.1 min (bands at 320 k-points) on 16 vCPUs (AMD EPYC), summing to 5.1 min.", "BoltzTraP2, band interpolation and Boltzmann transport (32 atoms, 8 bands, 90 irreducible k-points): 3 s on 4 vCPUs (Intel Xeon).", "Together these used 82 vCPU-minutes."]}}